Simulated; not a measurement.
{"formula": "CaAlF5", "space_group": "P2_1/c", "property": "phonon spectrum", "method": {"name": "harmonic phonons by finite displacements in r²SCAN", "program": "The DFT code for the forces and phonopy 4.13 for the interpolation, with our own scripts for the force constants and sums", "known_error": "In our tests of r²SCAN on insulators without moments, the highest optical frequency at Γ, without any longitudinal shift, was typically 1.3% from the measured one (91 crystals) and the entropy at 298 K 1.2% (62), with nine in ten within about 6 and 4%, but one soft polar mode was 30% too low."}, "notes": ["The force constants are from frozen waves at 8 distinct wavevectors, on a superlattice that is at least 10 Å across.", "The LO–TO splitting is from Born charges and ε∞ found by perturbation theory with r²SCAN.", "The optical frequencies at Γ are without the shift of the longitudinal modes.", "The sums over the modes are given whether or not the crystal survives to each temperature, and leave out anharmonicity and thermal expansion.", "An instability between the calculated wavevectors could be missed, as could a weak one to a uniform strain.", "The Debye temperature is that of a Debye spectrum with the same mean frequency, and can lie far from the usual one, which rests on the sound waves.", "The dispersion's lines are in the reciprocal axes of the conventional cell, and run from Γ up to the wave that doubles the primitive cell. A point with * is interpolated, which is least sure for the lowest branches, and can make a real mode imaginary. At ζ = 0 the longitudinal modes have their shift for that direction.", "Wavevectors q are in the reciprocal axes of the conventional cell.", "The remaining notes are on the crystal's structure and ground state.", "The gap of a halide in r²SCAN is typically 25 to 35% too narrow, by our tests."], "values": {"has_imaginary_modes": false, "highest_frequency_cm-1": 765, "optical_frequencies_at_gamma_cm-1": [60, 60, 73, 89, 106, 110, 114, 115, 119, 126, 138, 138, 150, 159, 162, 165, 166, 170, 180, 182, 186, 209, 213, 214, 228, 233, 236, 237, 242, 244, 246, 252, 253, 265, 268, 271, 275, 284, 284, 307, 313, 317, 322, 329, 331, 334, 337, 356, 357, 363, 363, 373, 375, 391, 401, 406, 411, 413, 417, 423, 429, 436, 438, 442, 443, 530, 532, 532, 532, 553, 555, 588, 595, 649, 651, 656, 660, 660, 663, 668, 754], "highest_longitudinal_frequency_at_gamma_cm-1": 765, "frequencies_at_zone_boundary_cm-1": {"q = (0, 1/2, 0)": [56, 56, 64, 64, 80, 80, 87, 87, 110, 110, 111, 111, 134, 134, 136, 136, 158, 158, 159, 159, 168, 168, 181, 181, 218, 218, 230, 230, 238, 238, 239, 239, 250, 250, 256, 256, 270, 270, 273, 273, 300, 300, 311, 311, 318, 318, 335, 335, 337, 337, 356, 356, 370, 370, 376, 376, 391, 391, 412, 412, 420, 420, 423, 423, 440, 440, 442, 442, 529, 529, 533, 533, 555, 555, 591, 591, 649, 649, 659, 659, 670, 670, 758, 758], "q = (1/2, 0, 0)": [57, 74, 75, 76, 86, 97, 100, 106, 106, 114, 117, 121, 128, 128, 141, 152, 158, 159, 164, 165, 171, 179, 180, 187, 209, 212, 214, 228, 233, 234, 235, 236, 240, 250, 251, 252, 260, 262, 266, 276, 283, 287, 306, 306, 311, 317, 326, 329, 332, 339, 358, 358, 361, 365, 372, 375, 393, 406, 410, 412, 419, 420, 426, 436, 445, 453, 460, 500, 530, 532, 532, 536, 559, 574, 587, 597, 647, 652, 660, 661, 663, 668, 670, 753], "q = (0, 1/2, 1/2)": [61, 61, 74, 74, 86, 86, 90, 90, 112, 112, 118, 118, 141, 141, 150, 150, 158, 158, 164, 164, 182, 182, 189, 189, 202, 202, 207, 207, 233, 233, 236, 236, 254, 254, 255, 255, 268, 268, 270, 270, 311, 311, 315, 315, 318, 318, 321, 321, 341, 341, 342, 342, 393, 393, 398, 398, 410, 410, 414, 414, 425, 425, 431, 431, 451, 451, 463, 463, 479, 479, 482, 482, 596, 596, 599, 599, 659, 659, 659, 659, 693, 693, 700, 700], "q = (0, 0, 1/2)": [65, 65, 71, 71, 74, 74, 94, 94, 112, 112, 133, 133, 140, 140, 145, 145, 159, 159, 167, 167, 178, 178, 185, 185, 196, 196, 218, 218, 226, 226, 234, 234, 245, 245, 261, 261, 262, 262, 280, 280, 311, 311, 316, 316, 321, 321, 323, 323, 334, 334, 347, 347, 388, 388, 400, 400, 407, 407, 415, 415, 422, 422, 442, 442, 443, 443, 462, 462, 463, 463, 508, 508, 596, 596, 610, 610, 647, 647, 660, 660, 681, 681, 705, 705], "q = (1/2, 1/2, 0)": [70, 70, 78, 78, 93, 93, 104, 104, 112, 112, 134, 134, 136, 136, 142, 142, 154, 154, 159, 159, 163, 163, 182, 182, 216, 216, 226, 226, 230, 230, 238, 238, 244, 244, 249, 249, 259, 259, 269, 269, 279, 279, 308, 308, 315, 315, 319, 319, 337, 337, 358, 358, 371, 371, 375, 375, 392, 392, 423, 423, 429, 429, 436, 436, 447, 447, 459, 459, 529, 529, 533, 533, 568, 568, 592, 592, 650, 650, 657, 657, 671, 671, 714, 714], "q = (1/2, 1/2, 1/2)": [72, 72, 87, 87, 93, 93, 97, 97, 108, 108, 132, 132, 152, 152, 154, 154, 157, 157, 169, 169, 183, 183, 189, 189, 202, 202, 205, 205, 227, 227, 234, 234, 244, 244, 246, 246, 264, 264, 266, 266, 304, 304, 307, 307, 318, 318, 319, 319, 338, 338, 339, 339, 398, 398, 399, 399, 416, 416, 422, 422, 433, 433, 439, 439, 460, 460, 461, 461, 470, 470, 476, 476, 599, 599, 601, 601, 653, 653, 654, 654, 690, 690, 696, 696], "q = (1/2, 0, 1/2)": [80, 80, 85, 85, 89, 89, 98, 98, 109, 109, 131, 131, 148, 148, 154, 154, 160, 160, 170, 170, 182, 182, 188, 188, 204, 204, 213, 213, 216, 216, 226, 226, 245, 245, 252, 252, 263, 263, 267, 267, 302, 302, 313, 313, 316, 316, 323, 323, 333, 333, 339, 339, 397, 397, 404, 404, 410, 410, 420, 420, 437, 437, 439, 439, 456, 456, 465, 465, 470, 470, 478, 478, 597, 597, 604, 604, 649, 649, 661, 661, 668, 668, 713, 713]}, "dispersion_cm-1": {"(ζ, 0, 0)": {"ζ = 0": [0, 0, 0, 60, 60, 73, 89, 106, 110, 114, 115, 119, 126, 138, 138, 150, 159, 162, 165, 166, 170, 180, 182, 186, 213, 214, 219, 228, 233, 236, 238, 242, 244, 252, 253, 256, 265, 268, 271, 284, 284, 307, 313, 317, 322, 327, 329, 331, 337, 341, 357, 357, 363, 363, 374, 375, 391, 401, 406, 412, 413, 417, 423, 431, 436, 438, 442, 443, 530, 532, 532, 532, 555, 572, 588, 595, 649, 651, 656, 660, 660, 668, 754, 766], "ζ = 1/4*": [38, 63, 70, 78, 84, 89, 101, 102, 110, 114, 118, 120, 124, 136, 144, 149, 153, 159, 162, 163, 166, 168, 174, 182, 211, 215, 221, 230, 230, 235, 235, 241, 249, 251, 254, 257, 261, 268, 272, 274, 274, 295, 306, 313, 313, 315, 325, 332, 333, 338, 355, 358, 364, 373, 376, 383, 389, 391, 414, 417, 417, 426, 427, 431, 439, 442, 443, 473, 528, 531, 532, 539, 558, 571, 590, 594, 646, 648, 655, 662, 668, 671, 713, 760], "ζ = 1/2": [57, 74, 75, 76, 86, 97, 100, 106, 106, 114, 117, 121, 128, 128, 141, 152, 158, 159, 164, 165, 171, 179, 180, 187, 209, 212, 214, 228, 233, 234, 235, 236, 240, 250, 251, 252, 260, 262, 266, 276, 283, 287, 306, 306, 311, 317, 326, 329, 332, 339, 358, 358, 361, 365, 372, 375, 393, 406, 410, 412, 419, 420, 426, 436, 445, 453, 460, 500, 530, 532, 532, 536, 559, 574, 587, 597, 647, 652, 660, 661, 663, 668, 670, 753]}, "(0, ζ, 0)": {"ζ = 0": [0, 0, 0, 60, 68, 73, 89, 106, 110, 114, 115, 119, 126, 138, 138, 150, 159, 162, 165, 166, 170, 180, 182, 186, 209, 213, 222, 228, 236, 237, 238, 242, 244, 246, 252, 265, 268, 269, 275, 284, 284, 307, 312, 317, 321, 328, 329, 331, 334, 337, 357, 359, 363, 363, 373, 375, 391, 401, 406, 411, 416, 419, 423, 429, 436, 442, 442, 443, 530, 531, 532, 533, 553, 555, 589, 595, 651, 656, 660, 660, 663, 668, 754, 761], "ζ = 1/4*": [33, 39, 51, 63, 64, 78, 86, 94, 108, 111, 114, 124, 127, 135, 144, 149, 155, 160, 161, 164, 168, 170, 180, 183, 215, 216, 223, 232, 235, 237, 239, 241, 246, 250, 252, 261, 269, 269, 278, 279, 283, 308, 311, 316, 317, 322, 332, 334, 335, 337, 356, 358, 365, 368, 374, 379, 387, 399, 406, 414, 418, 420, 421, 426, 438, 441, 441, 443, 529, 531, 532, 534, 554, 555, 589, 594, 650, 653, 656, 661, 666, 669, 755, 760], "ζ = 1/2": [56, 56, 64, 64, 80, 80, 87, 87, 110, 110, 111, 111, 134, 134, 136, 136, 158, 158, 159, 159, 168, 168, 181, 181, 218, 218, 230, 230, 238, 238, 239, 239, 250, 250, 256, 256, 270, 270, 273, 273, 300, 300, 311, 311, 318, 318, 335, 335, 337, 337, 356, 356, 370, 370, 376, 376, 391, 391, 412, 412, 420, 420, 423, 423, 440, 440, 442, 442, 529, 529, 533, 533, 555, 555, 591, 591, 649, 649, 659, 659, 670, 670, 758, 758]}, "(0, 0, ζ)": {"ζ = 0": [0, 0, 0, 60, 60, 73, 89, 106, 110, 114, 115, 119, 126, 138, 138, 150, 159, 162, 165, 170, 173, 182, 186, 187, 211, 213, 214, 228, 233, 236, 237, 242, 244, 247, 252, 253, 266, 268, 271, 277, 284, 284, 307, 313, 317, 322, 329, 331, 335, 357, 357, 363, 363, 372, 375, 391, 401, 405, 406, 413, 417, 423, 426, 436, 438, 442, 443, 468, 530, 532, 532, 550, 555, 588, 595, 598, 649, 651, 656, 660, 660, 668, 690, 754], "ζ = 1/4*": [36, 47, 61, 67, 68, 82, 86, 98, 109, 116, 122, 127, 133, 136, 137, 149, 156, 163, 164, 167, 178, 178, 187, 198, 202, 203, 213, 223, 224, 232, 236, 244, 244, 249, 251, 253, 264, 271, 276, 286, 289, 291, 311, 316, 319, 324, 326, 328, 340, 348, 348, 359, 371, 375, 385, 398, 404, 406, 408, 413, 423, 426, 426, 437, 439, 444, 448, 468, 499, 500, 517, 531, 579, 596, 603, 606, 648, 648, 657, 660, 673, 674, 688, 738], "ζ = 1/2": [65, 65, 71, 71, 74, 74, 94, 94, 112, 112, 133, 133, 140, 140, 145, 145, 159, 159, 167, 167, 178, 178, 185, 185, 196, 196, 218, 218, 226, 226, 234, 234, 245, 245, 261, 261, 262, 262, 280, 280, 311, 311, 316, 316, 321, 321, 323, 323, 334, 334, 347, 347, 388, 388, 400, 400, 407, 407, 415, 415, 422, 422, 442, 442, 443, 443, 462, 462, 463, 463, 508, 508, 596, 596, 610, 610, 647, 647, 660, 660, 681, 681, 705, 705]}}, "density_of_states": {"bin_width_cm-1": 40, "percent_of_modes": [0, 4, 8, 8, 8, 9, 9, 7, 7, 5, 9, 5, 3, 2, 4, 1, 7, 2, 1, 0]}, "mean_frequency_cm-1": 325, "mean_frequency_by_element_cm-1": {"Ca": 237, "Al": 459, "F": 315}, "debye_temperature_of_the_mean_frequency_K": 623, "widest_gap_cm-1": 29, "branch_groups": [{"branches": 76, "range_cm-1": [0, 617], "kinetic_energy_percent": {"F": 73, "Ca": 16, "Al": 11}}, {"branches": 8, "range_cm-1": [646, 765], "kinetic_energy_percent": {"F": 54, "Al": 45}}], "zero_point_energy_meV_per_atom": 60.4, "vibrational_free_energy_meV_per_atom": {"50 K": 60, "100 K": 59, "200 K": 49, "298 K": 31, "600 K": -61, "1000 K": -239}, "vibrational_entropy_J_per_K_mol_atoms": {"50 K": 1.4, "100 K": 5.2, "200 K": 13.8, "298 K": 21.0, "600 K": 36.4, "1000 K": 48.6}, "isochoric_heat_capacity_J_per_K_mol_atoms": {"50 K": 3.1, "100 K": 8.6, "200 K": 16.2, "298 K": 19.9, "600 K": 23.4, "1000 K": 24.4}, "isochoric_specific_heat_at_298_K_J_per_g_K": 0.859, "mean_on_site_force_constant_N_per_m": {"Ca": 157, "Al": 394, "F": 144}, "rms_displacement_along_one_axis_at_298_K_Å": {"Ca": 0.084, "Al": 0.077, "F": 0.118}, "rms_displacement_along_one_axis_at_0_K_Å": {"Ca": 0.047, "Al": 0.045, "F": 0.065}, "rms_displacement_by_axis_at_298_K_Å": {"Ca": {"a": 0.085, "b": 0.084, "c": 0.082}, "Al": {"a": 0.077, "b": 0.079, "c": 0.075}, "F": {"a": 0.12, "b": 0.122, "c": 0.111}}}, "structure": {"cell": {"a": 5.334, "b": 9.83, "c": 7.305, "beta": 109.8}, "sites": [["Ca", "4e", 0.0297, 0.0199, 0.2552], ["Al", "4e", 0.3952, 0.247, 0.5996], ["F", "4e", 0.1182, 0.1265, 0.5562], ["F", "4e", 0.1518, 0.1184, 0.0089], ["F", "4e", 0.3418, 0.6383, 0.3616], ["F", "4e", 0.3634, 0.212, 0.341], ["F", "4e", 0.3879, 0.6092, 0.8159]], "relaxed_in": "r²SCAN", "starting_structure": "a calculated one from the Materials Project"}, "ground_state": {"method": "r²SCAN", "program": "dft", "energy_above_hull_meV_per_atom": 7, "magnetic_order": "none"}, "notes_on_the_results": {"notes": ["The zone's boundary is listed only where a wave doubles the cell. The softest mode there has 92% of its kinetic energy on F. F moves furthest."]}, "run_times": {"this_property": ["r²SCAN single point (28 atoms, 48 k-points): 33 s on 4 vCPUs (AMD EPYC).", "r²SCAN single point, 189 runs: from 12 s (28 atoms, 48 k-points) to 80 s (56 atoms, 24 k-points) on 16 vCPUs, summing to 95 min.", "r²SCAN DFPT permittivity and Born charges with their ground state (28 atoms, 36 k-points, further k-points of its own for the field's response): 22 s on 16 vCPUs (AMD EPYC).", "phonopy, phonon spectrum and thermal properties from given force constants (28 atoms): 19 s on 4 vCPUs (Intel Xeon).", "phonopy, phonon density of states from given force constants (28 atoms): 6 s on 4 vCPUs (Intel Xeon).", "phonopy, phonon dispersion from given force constants (28 atoms): 2 s on 4 vCPUs (Intel Xeon).", "Together these used 25 vCPU-hours."]}}